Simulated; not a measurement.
{"formula": "C12H19NNiSi", "space_group": "P-1", "property": "band gap", "method": {"name": "HSE06, without phonons or spin–orbit coupling, but for the values that name the coupling", "program": "dft", "known_error": ""}, "notes": ["Coordinates of k are in the reciprocal axes of the conventional cell."], "structure": {"cell": {"a": 6.622, "b": 8.465, "c": 11.24, "alpha": 99.29, "beta": 91.02, "gamma": 93.64}, "sites": [["N", "2i", 0.2469, 0.2256, 0.2478], ["H", "2i", 0.0031, 0.0752, 0.8853], ["H", "2i", 0.0444, 0.5251, 0.405], ["H", "2i", 0.0521, 0.1762, 0.4439], ["H", "2i", 0.0724, 0.9904, 0.3471], ["H", "2i", 0.124, 0.7208, 0.3803], ["H", "2i", 0.2127, 0.0332, 0.4857], ["H", "2i", 0.2379, 0.2218, 0.7093], ["H", "2i", 0.2704, 0.5575, 0.3284], ["H", "2i", 0.2921, 0.9997, 0.9698], ["H", "2i", 0.3307, 0.5015, 0.0137], ["H", "2i", 0.3458, 0.386, 0.4702], ["H", "2i", 0.3779, 0.4085, 0.7246], ["H", "2i", 0.3531, 0.3081, 0.8499], ["H", "2i", 0.3996, 0.9357, 0.2346], ["H", "2i", 0.3972, 0.9138, 0.7465], ["H", "2i", 0.4626, 0.018, 0.6265], ["H", "2i", 0.432, 0.6494, 0.6138], ["H", "2i", 0.4857, 0.7538, 0.4924], ["H", "2i", 0.5027, 0.7389, 0.906], ["Ni", "2i", 0.0708, 0.6881, 0.9066], ["Si", "2i", 0.0314, 0.4362, 0.8075], ["C", "2i", 0.1066, 0.8436, 0.0759], ["C", "2i", 0.113, 0.261, 0.1881], ["C", "2i", 0.1187, 0.6819, 0.0935], ["C", "2i", 0.116, 0.5937, 0.3407], ["C", "2i", 0.1555, 0.0851, 0.41], ["C", "2i", 0.2638, 0.8842, -0.0022], ["C", "2i", 0.2812, 0.6216, 0.0196], ["C", "2i", 0.2732, 0.3351, 0.7705], ["C", "2i", 0.3317, 0.1594, 0.3471], ["C", "2i", 0.3748, 0.7478, 0.9644], ["C", "2i", 0.4466, 0.2948, 0.4331], ["C", "2i", 0.4767, 0.0327, 0.2981]], "relaxed_in": "r²SCAN+rVV10", "starting_structure": "a measured one from the Crystallography Open Database"}, "values": {"band_gap_eV": 3.77, "gap_type": "indirect", "valence_top_at": "zone-boundary point k = (0.5, −0.5, 0)", "conduction_bottom_at": "zone-boundary point k = (0, 0.5, 0)", "least_direct_gap_eV": 3.82, "least_direct_gap_at": "zone-boundary point k = (0.5, −0.5, 0.5)", "band_gap_with_spin_orbit_eV": 3.76}, "ground_state": {"method": "r²SCAN+rVV10", "program": "dft", "energy_above_hull_meV_per_atom": 194, "band_gap_eV": 2.72, "magnetic_order": "none"}, "notes_on_the_results": {"notes": ["The gap with spin–orbit coupling is HSE06's, less the 0.01 eV that the coupling takes from the gap in r²SCAN on this structure."]}, "run_times": {"this_property": ["HSE06 single point with band energies (68 atoms, 18 k-points, bands at 7 k-points): 74 s on 32 vCPUs (Intel Xeon).", "r²SCAN single point, 2 runs (68 atoms): 12 s (18 k-points) and 63 s (72 k-points) on 16 vCPUs (Intel Xeon).", "r²SCAN single point with band energies, 2 runs (68 atoms, 18 k-points): 18 s (bands at 31 k-points) and 32 s (bands at 79 k-points) on 16 vCPUs (Intel Xeon).", "r²SCAN+SOC single point with band energies (68 atoms, 18 k-points, with a search for the band edges over many further k-points): 45 s on 16 vCPUs (AMD EPYC).", "Together these used 85 vCPU-minutes.", "Of these, the runs added for a study of the band edges with spin–orbit coupling (methods run: r²SCAN, r²SCAN+SOC) used 45 vCPU-minutes.", "A calculation may also rest on runs that weren't added for it."]}}